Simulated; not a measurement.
{"formula": "Sc2Hf3Fe2", "space_group": "C2/m", "property": "altermagnetism and spin splitting", "method": {"name": "r²SCAN", "program": "dft", "known_error": "Its classing of a given order agreed with a second analysis for all 137 antiferromagnets in our tests, so it is as sure as the calculated order and structure."}, "notes": ["The values leave out spin–orbit coupling.", "The remaining notes are on the crystal's structure and ground state.", "r²SCAN puts the magnetic metals Cr, Fe and Co too low in energy beside many of their compounds, so one that has been made can seem unstable, most of all where that element is among its competing phases.", "r²SCAN can give a metal moments that are too large, or that the real one lacks, and can choose the wrong order."], "structure": {"cell": {"a": 11.033, "b": 3.334, "c": 8.21, "beta": 116.68}, "sites": [["Sc", "4i", 0.3435, 0, 0.1897], ["Hf", "2a", 0, 0, 0], ["Hf", "4i", 0.1176, 0, 0.4377], ["Fe", "4i", 0.3259, 0, 0.7613]], "relaxed_in": "r²SCAN", "starting_structure": "a calculated one from the Alexandria database"}, "values": {"is_altermagnet": false, "largest_spin_moment_within_a_sphere_μB": 1.33}, "ground_state": {"method": "r²SCAN", "program": "dft", "energy_above_hull_meV_per_atom": 111, "magnetic_order": "antiferromagnetic"}, "notes_on_the_results": {"notes": ["In the calculated order, spins are parallel out to 3.33 Å, and opposed in all of the Fe–Fe pairs at 4.07 Å and in all at 4.19 Å. The real crystal's pattern can be another.", "It isn't an altermagnet, since an inversion takes one spin's atoms to the other's, which makes the two spins' bands the same at every k-point. None of the orders that were searched is one."]}}